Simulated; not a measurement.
{"formula": "Li2ZnSn2", "space_group": "I4_1/amd", "property": "plasma frequency and Fermi velocity", "method": {"name": "r²SCAN", "program": "The DFT code and BoltzTraP2 26.3.1", "known_error": "In our tests on 28 metals, its plasma frequencies missed the measured ones by 13% in the median and were mostly too high, most of all in the magnets Fe and FeSn, at 1.7 and 2.6 times the measured."}, "notes": ["BoltzTraP2 interpolated the bands from 638 irreducible k-points. The sums over the Fermi surface are at 300 K, without spin–orbit coupling. The plasma frequency is Drude's, unscreened. All electrons are taken to have one mean free path λ, which isn't calculated. Correlations that make electrons heavier are left out."], "values": {"plasma_frequency_eV": 1.92, "rms_fermi_velocity_1e5_m_per_s": 5.85, "resistivity_times_mean_free_path_1e-16_ohm_m2": 85.5, "lowest_plasma_frequency_eV": 1.83, "highest_plasma_frequency_eV": 1.96, "resistivity_times_mean_free_path_along_best_axis_1e-16_ohm_m2": 85.4, "resistivity_times_mean_free_path_along_worst_axis_1e-16_ohm_m2": 85.5}, "structure": {"origin_choice": 2, "cell": {"a": 4.558, "c": 19.542}, "sites": [["Li", "8e", 0, 0.25, 0.0494], ["Zn", "4a", 0, 0.75, 0.125], ["Sn", "8e", 0, 0.25, 0.2007]], "relaxed_in": "r²SCAN", "starting_structure": "a calculated one, made by putting other elements into a structure from the Materials Project or the Crystallography Open Database and relaxing it with the learned potential PET-OMat"}, "ground_state": {"method": "r²SCAN", "program": "dft", "energy_above_hull_meV_per_atom": 0, "magnetic_order": "none"}, "notes_on_the_results": {"notes": ["The plasma frequency is 1.96 eV in the ab plane and 1.83 along c, with a root mean square of 1.92. On their own k-mesh, these sums have 0.084 states per eV and atom at the Fermi level.", "The resistivity times λ is 85.5 × 10⁻¹⁶ Ω m² in the ab plane and 85.4 along c, with a harmonic mean of 85.5."]}, "run_times": {"this_property": ["r²SCAN single point with band energies (10 atoms, 243 k-points, bands at 48 k-points): 13 s on 4 vCPUs (Intel Xeon).", "r²SCAN single point with band energies, 6 runs (10 atoms, 243 k-points): from 10 s (bands at 244 k-points) to 24 s (bands at 108 k-points) on 16 vCPUs (Intel Xeon), summing to 94 s.", "BoltzTraP2, band interpolation and Boltzmann transport, 4 runs (10 atoms, 5 bands): from 5 s (48 irreducible k-points) to 6 s (108 irreducible k-points) on 4 vCPUs (AMD EPYC), summing to 21 s.", "Together these used 27 vCPU-minutes."]}}